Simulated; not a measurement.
{"material": "Ta(110) on HfO₂(111) (baddeleyite structure)", "family": "metal films on oxides and halides", "design": {"metal": "Ta(110)", "substrate": "HfO2(111)"}, "interface": "Ta(110) on HfO₂(111) (baddeleyite structure)", "metal_structure": "bcc", "model": "A clean film on a clean face, at 0 K. It is strained to a common cell with at least six of its atoms to a layer, and never to a smaller one or a multiple of that, even where the two lattices match, so it usually meets the face at many different sites. The work of adhesion is the work to part them, or twice the metal's surface energy if that is less. The contact angle follows from it by the Young–Dupré equation.", "method": "r²SCAN+rVV10 with PAW at 450 eV, in the DFT code. The learned potential PET-MAD searched for the face's reconstruction and the film's placing, and DFT relaxed the lowest that it found, with the ceramic's lower half held and the film's outer layers rigid. There is no dipole correction. Each material's crystal and surface energy, and an insulator's band edges, were calculated once beforehand, and aren't among this design's timed runs.", "check_against_measurements": {"summary": "The work of adhesion was compared with published wetting, mostly read at second hand (Harding 1970, Ogino 1973, Li 1992, Gladkikh 2015, and others). Nearly all is of liquid drops, whose works were divided by 0.78, the median ratio of the liquids' measured tensions to the calculated surface energies. On 46 pairs, changes were 0.73 J/m² off, against 0.84 for predicting none, but changes of substrate alone were no better than predicting none, and Fe, Co and Ni on silica came out about 1 J/m² too low. So the least change is supported only for a change of metal. A single contact angle, fitted to all pairs, does better, at 0.60. Pairs that reacted in the laboratory were left out, though some are allowed here, such as Ti on MgO. The angle was not scored, and the height and the barrier are unchecked. Three pairs that were found later, on Y₂O₃ and BaTiO₃, were missed by 0.4 to 0.6 J/m², and leave those figures nearly as they are. Only 16 of the listed crystals were compared, so the rest are unchecked, as are films of Sb, Bi and compounds.", "properties": {"work of adhesion": {"bar": "missed, with an error in a change of 0.73 J/m² where at most 0.45 was allowed, and 73% of signs right where 80% were needed", "least_change_taken_as_resolved": "0.8 J/m²"}}, "failed": {"a work of adhesion's change between two substrates": "an error in a change of 0.68 J/m², against a bar of 0.45 and 0.60 for predicting no change"}}, "work_of_adhesion_J_per_m2": 2.28, "work_to_part_J_per_m2": 2.28, "work_to_part_before_sides_relax_J_per_m2": 3.26, "work_to_part_by_PET_MAD_J_per_m2": 1.75, "given_back_as_sides_relax_J_per_m2": {"film": 0.24, "ceramic": 0.75}, "contact_angle_degrees": 102, "metal_surface_energy_J_per_m2": 2.86, "ceramic_surface_energy_mean_of_both_faces_J_per_m2": 1.7, "first_layer_above_highest_ceramic_atom_angstrom": 1.37, "first_layer_to_nearest_ceramic_atom": {"Ta–O": {"least_angstrom": 2.02, "mean_angstrom": 2.31, "film_atoms": 13, "film_atoms_near_the_least": 11, "near_means_within_angstrom": 0.35}, "Ta–Hf": {"least_angstrom": 2.86, "mean_angstrom": 3.18, "film_atoms": 13, "film_atoms_near_the_least": 10, "near_means_within_angstrom": 0.35}}, "in_the_top_angstrom_of_a_cell_of_the_bare_face": "4 O and 1 Hf", "area_angstrom2": 97.4, "film_principal_strains": [0.0172, -0.0408], "angle_as_laid_between_film_shortest_in_plane_bond_and_face_shortest_repeat_degrees": 20.8, "k_mesh": [4, 2, 1], "electron_barrier_with_HSE06_edges_eV": 1.51, "ceramic_HSE06_gap_on_its_mesh_eV": 5.71, "barrier_range_over_the_middle_atoms_eV": 0.84, "barrier_definition": "The bulk's HSE06 conduction edge, lined up on the electrostatic potential at the slab's middle atoms, less the slab's r²SCAN+rVV10 Fermi level. The range is the span of those atoms' line-ups. That span is between single sites of a thin, relaxed slab, and isn't the mean's error. In 173 test designs the innermost atoms alone moved the mean by at most about 0.25 eV.", "bulk_HSE06_and_r2SCAN_edges_seconds_on_16_CPUs": 60, "crystals": ["HfO₂ is indexed in P21/c, with a = 5.092 Å, b = 5.184 Å, c = 5.259 Å, β = 99.3°, as DFT relaxed it."], "structure_relaxed_by_PET_MAD": {"cell_angstrom": [[7.267, 0.0, 0.0], [1.064, 13.404, 0.0], [0.0, 0.0, 27.688]], "elements": ["O", "O", "O", "O", "O", "O", "O", "O", "Hf", "Hf", "Hf", "Hf", "Hf", "Hf", "Hf", "Hf", "O", "O", "O", "O", "O", "O", "O", "O", "O", "O", "O", "O", "O", "O", "O", "O", "Hf", "Hf", "Hf", "Hf", "Hf", "Hf", "Hf", "Hf", "O", "O", "O", "O", "O", "O", "O", "O", "O", "O", "O", "O", "O", "O", "O", "O", "Hf", "Hf", "Hf", "Hf", "Hf", "Hf", "Hf", "Hf", "O", "O", "O", "O", "O", "O", "O", "O", "Ta", "Ta", "Ta", "Ta", "Ta", "Ta", "Ta", "Ta", "Ta", "Ta", "Ta", "Ta", "Ta", "Ta", "Ta", "Ta", "Ta", "Ta", "Ta", "Ta", "Ta", "Ta", "Ta", "Ta", "Ta", "Ta", "Ta", "Ta", "Ta", "Ta", "Ta", "Ta", "Ta", "Ta", "Ta", "Ta", "Ta", "Ta", "Ta", "Ta", "Ta", "Ta", "Ta", "Ta", "Ta", "Ta", "Ta", "Ta", "Ta", "Ta", "Ta", "Ta"], "positions_angstrom": [[3.306, 3.54, 5.5], [7.472, 10.242, 5.5], [6.206, 2.864, 5.762], [3.104, 9.566, 5.762], [1.013, 5.406, 5.832], [5.178, 12.108, 5.832], [4.812, 6.222, 6.024], [1.711, 12.924, 6.024], [2.962, 5.24, 6.432], [7.127, 11.941, 6.432], [6.527, 4.831, 6.506], [3.426, 11.533, 6.506], [4.325, 2.302, 6.684], [1.224, 9.004, 6.684], [0.366, 1.568, 6.77], [4.532, 8.27, 6.77], [5.73, 0.674, 7.08], [2.629, 7.376, 7.08], [2.417, 1.566, 7.152], [6.583, 8.268, 7.152], [4.611, 4.088, 7.614], [1.51, 10.79, 7.614], [0.294, 3.426, 7.744], [4.459, 10.128, 7.744], [6.773, 5.786, 8.302], [3.672, 12.488, 8.302], [2.439, 5.121, 8.471], [6.604, 11.823, 8.471], [0.431, 0.906, 8.705], [4.596, 7.608, 8.705], [4.34, 1.838, 8.887], [1.239, 8.54, 8.887], [2.438, 0.87, 9.251], [6.603, 7.572, 9.251], [5.83, 0.379, 9.336], [2.729, 7.081, 9.336], [0.58, 4.411, 9.484], [4.746, 11.113, 9.484], [3.988, 3.91, 9.584], [0.901, 10.609, 9.597], [2.087, 2.948, 9.975], [6.289, 9.648, 9.98], [5.964, 3.932, 10.183], [2.894, 10.686, 10.174], [0.882, 6.352, 10.358], [5.059, 13.096, 10.344], [3.761, 5.674, 10.547], [7.875, 12.362, 10.626], [6.246, 1.375, 11.122], [3.128, 8.114, 11.041], [1.873, 0.735, 11.403], [6.069, 7.433, 11.359], [3.986, 3.07, 11.646], [0.976, 9.846, 11.643], [0.641, 4.124, 11.815], [4.956, 10.903, 11.777], [5.978, 3.156, 12.151], [2.991, 9.858, 12.114], [2.098, 2.694, 12.188], [6.384, 9.37, 12.206], [8.341, 13.371, 12.328], [4.144, 6.71, 12.256], [7.512, 6.167, 12.415], [4.501, 12.875, 12.373], [5.565, 5.206, 12.698], [2.727, 11.9, 12.723], [2.239, 6.261, 12.891], [6.437, 13.242, 13.33], [0.181, 1.894, 13.288], [4.485, 8.628, 13.036], [2.957, 1.429, 13.688], [7.494, 8.054, 13.476], [12.942, 10.495, 15.304], [10.212, 11.521, 14.864], [7.554, 12.403, 15.12], [12.248, 13.528, 15.157], [9.558, 14.484, 15.085], [7.038, 15.548, 15.132], [11.619, 16.509, 15.108], [8.912, 17.56, 15.254], [13.517, 18.523, 14.813], [10.767, 19.5, 14.878], [7.826, 20.649, 15.276], [12.307, 21.81, 15.039], [8.43, 9.381, 14.996], [6.263, 8.816, 17.476], [10.797, 9.866, 17.442], [8.099, 10.851, 17.448], [12.666, 11.927, 17.506], [9.956, 12.927, 17.459], [7.298, 13.974, 17.457], [11.878, 15.008, 17.466], [9.195, 16.002, 17.469], [13.765, 17.063, 17.453], [11.044, 18.081, 17.458], [8.332, 19.093, 17.493], [12.84, 20.14, 17.413], [10.098, 21.189, 17.362], [13.156, 10.351, 19.858], [10.443, 11.382, 19.858], [7.73, 12.413, 19.858], [12.284, 13.444, 19.858], [9.57, 14.475, 19.858], [6.858, 15.506, 19.858], [11.411, 16.538, 19.858], [8.698, 17.569, 19.858], [13.252, 18.6, 19.858], [10.539, 19.631, 19.858], [7.826, 20.662, 19.858], [12.379, 21.693, 19.858], [8.602, 9.32, 19.858], [6.325, 8.804, 22.188], [10.879, 9.836, 22.188], [8.166, 10.867, 22.188], [12.72, 11.898, 22.188], [10.007, 12.929, 22.188], [7.294, 13.96, 22.188], [11.847, 14.991, 22.188], [9.134, 16.022, 22.188], [13.688, 17.053, 22.188], [10.975, 18.084, 22.188], [8.262, 19.115, 22.188], [12.816, 20.146, 22.188], [10.103, 21.177, 22.188]]}, "structure_relaxed_by_DFT": {"cell_angstrom": [[7.267, 0.0, 0.0], [1.064, 13.404, 0.0], [0.0, 0.0, 27.688]], "elements": ["O", "O", "O", "O", "O", "O", "O", "O", "Hf", "Hf", "Hf", "Hf", "Hf", "Hf", "Hf", "Hf", "O", "O", "O", "O", "O", "O", "O", "O", "O", "O", "O", "O", "O", "O", "O", "O", "Hf", "Hf", "Hf", "Hf", "Hf", "Hf", "Hf", "Hf", "O", "O", "O", "O", "O", "O", "O", "O", "O", "O", "O", "O", "O", "O", "O", "O", "Hf", "Hf", "Hf", "Hf", "Hf", "Hf", "Hf", "Hf", "O", "O", "O", "O", "O", "O", "O", "O", "Ta", "Ta", "Ta", "Ta", "Ta", "Ta", "Ta", "Ta", "Ta", "Ta", "Ta", "Ta", "Ta", "Ta", "Ta", "Ta", "Ta", "Ta", "Ta", "Ta", "Ta", "Ta", "Ta", "Ta", "Ta", "Ta", "Ta", "Ta", "Ta", "Ta", "Ta", "Ta", "Ta", "Ta", "Ta", "Ta", "Ta", "Ta", "Ta", "Ta", "Ta", "Ta", "Ta", "Ta", "Ta", "Ta", "Ta", "Ta", "Ta", "Ta", "Ta", "Ta"], "positions_angstrom": [[3.306, 3.54, 5.5], [7.472, 10.242, 5.5], [6.206, 2.864, 5.762], [3.104, 9.566, 5.762], [1.013, 5.406, 5.832], [5.178, 12.108, 5.832], [4.812, 6.222, 6.024], [1.711, 12.924, 6.024], [2.962, 5.24, 6.432], [7.127, 11.941, 6.432], [6.527, 4.831, 6.506], [3.426, 11.533, 6.506], [4.325, 2.302, 6.684], [1.224, 9.004, 6.684], [0.366, 1.568, 6.77], [4.532, 8.27, 6.77], [5.73, 0.674, 7.08], [2.629, 7.376, 7.08], [2.417, 1.566, 7.152], [6.583, 8.268, 7.152], [4.611, 4.088, 7.614], [1.51, 10.79, 7.614], [0.294, 3.426, 7.744], [4.459, 10.128, 7.744], [6.773, 5.786, 8.302], [3.672, 12.488, 8.302], [2.439, 5.121, 8.471], [6.604, 11.823, 8.471], [0.431, 0.906, 8.705], [4.596, 7.608, 8.705], [4.34, 1.838, 8.887], [1.239, 8.54, 8.887], [2.438, 0.87, 9.251], [6.603, 7.572, 9.251], [5.83, 0.379, 9.336], [2.729, 7.081, 9.336], [0.58, 4.411, 9.484], [4.746, 11.113, 9.484], [3.988, 3.905, 9.599], [0.915, 10.61, 9.611], [2.074, 2.947, 9.949], [6.284, 9.647, 9.95], [5.961, 3.947, 10.145], [2.894, 10.698, 10.144], [0.883, 6.354, 10.333], [5.052, 13.103, 10.336], [3.728, 5.661, 10.543], [7.828, 12.341, 10.636], [6.254, 1.377, 11.092], [3.159, 8.133, 11.004], [1.856, 0.73, 11.377], [6.061, 7.418, 11.309], [3.987, 3.016, 11.589], [0.997, 9.788, 11.591], [0.623, 4.112, 11.778], [4.957, 10.905, 11.739], [5.969, 3.147, 12.136], [3.003, 9.864, 12.119], [2.098, 2.693, 12.207], [6.394, 9.368, 12.162], [8.327, 13.371, 12.332], [4.133, 6.716, 12.245], [7.49, 6.161, 12.373], [4.459, 12.885, 12.38], [5.531, 5.194, 12.622], [2.696, 11.891, 12.65], [2.205, 6.301, 12.809], [6.424, 13.313, 13.367], [0.193, 1.912, 13.274], [4.521, 8.65, 13.011], [2.937, 1.367, 13.649], [7.435, 8.021, 13.419], [12.875, 10.44, 15.194], [10.196, 11.496, 14.859], [7.551, 12.339, 15.062], [12.254, 13.498, 15.128], [9.583, 14.419, 15.059], [7.034, 15.498, 15.041], [11.641, 16.512, 15.045], [8.928, 17.515, 15.132], [13.5, 18.482, 14.731], [10.73, 19.506, 14.806], [7.786, 20.588, 15.223], [12.288, 21.762, 15.0], [8.412, 9.352, 14.944], [6.242, 8.773, 17.409], [10.781, 9.81, 17.395], [8.121, 10.817, 17.39], [12.685, 11.884, 17.435], [9.983, 12.9, 17.408], [7.306, 13.929, 17.403], [11.882, 14.994, 17.418], [9.201, 15.99, 17.402], [13.774, 17.032, 17.38], [11.055, 18.048, 17.37], [8.332, 19.048, 17.418], [12.826, 20.095, 17.333], [10.076, 21.144, 17.284], [13.166, 10.321, 19.738], [10.454, 11.352, 19.738], [7.74, 12.383, 19.738], [12.294, 13.414, 19.738], [9.581, 14.446, 19.738], [6.868, 15.477, 19.738], [11.422, 16.508, 19.738], [8.709, 17.539, 19.738], [13.262, 18.57, 19.738], [10.549, 19.601, 19.738], [7.836, 20.632, 19.738], [12.39, 21.663, 19.738], [8.613, 9.29, 19.738], [6.336, 8.775, 22.068], [10.89, 9.806, 22.068], [8.177, 10.837, 22.068], [12.73, 11.868, 22.068], [10.017, 12.899, 22.068], [7.304, 13.93, 22.068], [11.858, 14.961, 22.068], [9.145, 15.992, 22.068], [13.698, 17.023, 22.068], [10.986, 18.054, 22.068], [8.272, 19.085, 22.068], [12.826, 20.116, 22.068], [10.113, 21.148, 22.068]]}, "notes_on_the_results": {"warnings": ["The ceramic's top, from which the height is taken, is at its highest O, and 0.32 Å above the bare face's. Of the atoms in its outer 1 Å, 3 of 8 O have risen by 0.20 to 0.37 Å and 3 of 8 O have sunk by 0.16 to 0.19 Å. The rest have kept their heights within 0.1 Å."]}, "run_times": ["search of a film's placings with PET-MAD (124 atoms): 160 s on 16 vCPUs (AMD EPYC).", "r²SCAN+rVV10 relaxation of a slab, 5 runs (52 to 124 atoms): 40 to 652 s each on 16 vCPUs (AMD EPYC, Intel Xeon).", "r²SCAN+rVV10 levels of a slab (124 atoms): 198 s on 16 vCPUs (Intel Xeon)."]}